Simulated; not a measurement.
{"series": "dissociative adsorption, as the site changes (reaction: N₂H₄(g) → NH₂* + NH₂*; crystal: GaN; face: (10-10); cover of the other sites: none)", "what_changes": "the site", "about": "These values are gathered from the members' own records, and the series may have further members that aren't given here. A pair of members is compared in the methods that have both. The methods disagree on it if two put it in opposite orders, each by more than any stated margin, and it's otherwise too close to tell if one is within that margin. Signs are counted likewise. A percentage is null where the mean size is within the margin. Agreement between methods doesn't show that they're right.", "quantities": [{"quantity": "the barrier from the lowest earlier minimum on the surface to the saddle, in eV"}, {"quantity": "the largest rise on the whole way from the reactants to the products, any desorption included, in eV"}, {"quantity": "the saddle's energy from the gas, in eV"}, {"quantity": "the adsorption energy, in eV", "methods_and_checks": ["Plane-wave PAW DFT on slabs in the DFT code, with no zero-point terms. A learned potential proposed the structures, r²SCAN+rVV10 converged them, and any other method is a single point on those. This sort of step missed our check against measurements. Against 3 measured activation energies of hydrides' and HCl's sticking on Si(001) and Ge(001), with zero-point terms added and the lowest of our mechanisms for each, r²SCAN+rVV10 was off by 0.33 eV on average (98% of their mean size), and too low in each. On the same structures the error was 0.26 eV (77%) in HSE06-D3(BJ), 0.21 eV (62%) in rev-vdW-DF2, 0.19 eV (57%) in RPBE. An apparent activation energy of sticking is only a rough measure of the saddle's energy from the gas. RPBE has no dispersion term, so can put a state that dispersion binds, as it does a large adsorbed molecule, far too high. The methods' agreement is therefore also counted without it."], "members": [{"member": "at two bonded surface atoms (bare Ga and bare N)", "note": "Its own record lists a doubt.", "r²SCAN+rVV10": -2.18, "HSE06-D3(BJ)": -2.11, "rev-vdW-DF2": -2.01, "RPBE": -1.23, "ωB97M-V": -2.11}, {"member": "at two top atoms that face each other across a trough (bare Ga and bare N)", "note": "In its lowest product a fragment is also bonded to a further atom of the surface, and other members may have missed such a form.", "r²SCAN+rVV10": -2.18, "HSE06-D3(BJ)": -2.11, "rev-vdW-DF2": -2.01, "RPBE": -1.23, "ωB97M-V": -2.11}], "agreement": {"margin": 0.03, "all methods but RPBE": {"on_each_member's_sign": {"agree": 2, "disagree": 0}, "on_each_pair's_order": {"agree": 0, "disagree": 0, "too_close_to_tell": 1}}, "all methods": {"on_each_member's_sign": {"agree": 2, "disagree": 0}, "on_each_pair's_order": {"agree": 0, "disagree": 0, "too_close_to_tell": 1}}, "HSE06-D3(BJ) against r²SCAN+rVV10": {"on_each_member's_sign": {"agree": 2, "disagree": 0}, "on_each_pair's_order": {"agree": 0, "disagree": 0, "too_close_to_tell": 1}, "mean_difference": 0.07, "mean_absolute_difference_as_percent_of_the_mean_size": 3.2, "mean_absolute_difference_in_changes_between_members_as_percent_of_their_mean_size": null}, "rev-vdW-DF2 against r²SCAN+rVV10": {"on_each_member's_sign": {"agree": 2, "disagree": 0}, "on_each_pair's_order": {"agree": 0, "disagree": 0, "too_close_to_tell": 1}, "mean_difference": 0.17, "mean_absolute_difference_as_percent_of_the_mean_size": 7.8, "mean_absolute_difference_in_changes_between_members_as_percent_of_their_mean_size": null}, "ωB97M-V against r²SCAN+rVV10": {"on_each_member's_sign": {"agree": 2, "disagree": 0}, "on_each_pair's_order": {"agree": 0, "disagree": 0, "too_close_to_tell": 1}, "mean_difference": 0.07, "mean_absolute_difference_as_percent_of_the_mean_size": 3.2, "mean_absolute_difference_in_changes_between_members_as_percent_of_their_mean_size": null}, "RPBE against r²SCAN+rVV10": {"on_each_member's_sign": {"agree": 2, "disagree": 0}, "on_each_pair's_order": {"agree": 0, "disagree": 0, "too_close_to_tell": 1}, "mean_difference": 0.95, "mean_absolute_difference_as_percent_of_the_mean_size": 43.6, "mean_absolute_difference_in_changes_between_members_as_percent_of_their_mean_size": null}}}, {"quantity": "the reaction energy, in eV", "methods_and_checks": ["Plane-wave PAW DFT on slabs in the DFT code, with no zero-point terms. A learned potential proposed the structures, r²SCAN+rVV10 converged them, and any other method is a single point on those. This sort of step missed our check against measurements. Against 3 measured activation energies of hydrides' and HCl's sticking on Si(001) and Ge(001), with zero-point terms added and the lowest of our mechanisms for each, r²SCAN+rVV10 was off by 0.33 eV on average (98% of their mean size), and too low in each. On the same structures the error was 0.26 eV (77%) in HSE06-D3(BJ), 0.21 eV (62%) in rev-vdW-DF2, 0.19 eV (57%) in RPBE. An apparent activation energy of sticking is only a rough measure of the saddle's energy from the gas. RPBE has no dispersion term, so can put a state that dispersion binds, as it does a large adsorbed molecule, far too high. The methods' agreement is therefore also counted without it."], "members": [{"member": "at two bonded surface atoms (bare Ga and bare N)", "note": "Its own record lists a doubt.", "r²SCAN+rVV10": -2.53, "HSE06-D3(BJ)": -2.46, "rev-vdW-DF2": -2.35, "RPBE": -1.72, "ωB97M-V": -2.54}, {"member": "at two top atoms that face each other across a trough (bare Ga and bare N)", "note": "In its lowest product a fragment is also bonded to a further atom of the surface, and other members may have missed such a form.", "r²SCAN+rVV10": -1.88, "HSE06-D3(BJ)": -1.79, "rev-vdW-DF2": -1.65, "RPBE": -0.94, "ωB97M-V": -1.85}], "agreement": {"margin": 0.03, "all methods but RPBE": {"on_each_member's_sign": {"agree": 2, "disagree": 0}, "on_each_pair's_order": {"agree": 1, "disagree": 0}}, "all methods": {"on_each_member's_sign": {"agree": 2, "disagree": 0}, "on_each_pair's_order": {"agree": 1, "disagree": 0}}, "HSE06-D3(BJ) against r²SCAN+rVV10": {"on_each_member's_sign": {"agree": 2, "disagree": 0}, "on_each_pair's_order": {"agree": 1, "disagree": 0}, "mean_difference": 0.08, "mean_absolute_difference_as_percent_of_the_mean_size": 3.6, "mean_absolute_difference_in_changes_between_members_as_percent_of_their_mean_size": 3.1}, "rev-vdW-DF2 against r²SCAN+rVV10": {"on_each_member's_sign": {"agree": 2, "disagree": 0}, "on_each_pair's_order": {"agree": 1, "disagree": 0}, "mean_difference": 0.205, "mean_absolute_difference_as_percent_of_the_mean_size": 9.3, "mean_absolute_difference_in_changes_between_members_as_percent_of_their_mean_size": 7.7}, "ωB97M-V against r²SCAN+rVV10": {"on_each_member's_sign": {"agree": 2, "disagree": 0}, "on_each_pair's_order": {"agree": 1, "disagree": 0}, "mean_difference": 0.01, "mean_absolute_difference_as_percent_of_the_mean_size": 0.9, "mean_absolute_difference_in_changes_between_members_as_percent_of_their_mean_size": 6.2}, "RPBE against r²SCAN+rVV10": {"on_each_member's_sign": {"agree": 2, "disagree": 0}, "on_each_pair's_order": {"agree": 1, "disagree": 0}, "mean_difference": 0.875, "mean_absolute_difference_as_percent_of_the_mean_size": 39.7, "mean_absolute_difference_in_changes_between_members_as_percent_of_their_mean_size": 20.0}}}]}